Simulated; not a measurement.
{"formula": "HfZrGe2", "space_group": "Pmc2_1", "property": "orbital make-up of the electronic states", "method": {"name": "r²SCAN, with Löwdin's projections of the states", "program": "our DFT code", "known_error": "In our tests on 61 crystals, our DFT code and VASP agreed within 0.05 eV on a centre and 1 point on a share nine times in ten, but another choice of orbitals often changes a share by 10 to 60% of itself, and typically moves a centre by 0.1 eV, or by 0.3 for an early metal's d and 0.7 for a metal's p."}, "notes": ["Our DFT code projects the states on free atoms' orbitals, made orthogonal by Löwdin's method, and our own script averages over energy, so counts and shares are approximate.", "A shell's centre is the mean energy of the middle 80% of its filled states, over all its element's atoms, and its marks are the means around their 10% and 90% points. Its count includes its share of the bonds, so a formally empty shell has one too.", "Energies are from the Fermi level, and states are counted down to −17 eV. A shell may have gaps between its marks, so its centre is a mean and needn't be a level. Weight in a distant band can pull a mark far out, and the centre too.", "Densities of states are of both spins, and are converged to about 5%, except beside narrow peaks and in dips. Those at the Fermi level are averaged over about 0.1 eV, so beside a steep edge they take in its tail.", "The rest of the states lies in shells that aren't named, such as most elements' outer s, or in no orbital, as between the atoms. Most metals' empty p shells aren't projected on, so their neighbours' counts and shares take in part of that weight.", "These states are calculated without spin–orbit coupling, which would split Hf 5d."], "structure": {"cell": {"a": 3.912, "b": 5.371, "c": 7.033}, "sites": [["Hf", "2a", 0, 0.1166, 0], ["Zr", "2b", 0.5, 0.3822, 0.3543], ["Ge", "2a", 0, 0.4049, 0.6289], ["Ge", "2b", 0.5, 0.0956, 0.7254]], "relaxed_in": "r²SCAN", "starting_structure": "a calculated one from the Alexandria database"}, "values": {"filled_shells": {"Hf 5d": {"electrons_per_atom": 3.2, "centre_eV": -2.66, "lower_mark_eV": -7.5, "upper_mark_eV": -0.7}, "Zr 4d": {"electrons_per_atom": 3.2, "centre_eV": -2.51, "lower_mark_eV": -6.9, "upper_mark_eV": -0.6}, "Ge 4s": {"electrons_per_atom": 1.3, "centre_eV": -9.65, "lower_mark_eV": -11.8, "upper_mark_eV": -5.9}, "Ge 4p": {"electrons_per_atom": 2.9, "centre_eV": -3.79, "lower_mark_eV": -7.4, "upper_mark_eV": -1.7}}, "states_at_the_fermi_level_per_eV_per_atom": 0.17, "mean_states_per_eV_per_atom_in_ranges_from_the_fermi_level": {"−1.5 to 0 eV": 0.4, "−0.3 to 0 eV": 0.18, "0 to 0.3 eV": 0.24, "0 to 1.5 eV": 0.49}, "shares_at_the_fermi_level_percent": {"Zr 4d": 41, "Hf 5d": 37, "Ge 4p": 15, "Ge 4s": 2, "the rest": 5}, "states_at_the_fermi_level_per_eV_per_atom_of_its_element": {"Hf 5d": 0.25, "Zr 4d": 0.28, "Ge 4s": 0.008, "Ge 4p": 0.048}}, "ground_state": {"method": "r²SCAN", "program": "our DFT code", "energy_above_hull_meV_per_atom": 15, "magnetic_order": "none"}, "notes_on_the_results": {"notes": ["Within 1.5 eV of the Fermi level the density of states, per eV and atom and averaged over about 0.1 eV, is highest (0.71) at +1.45 eV. Within 1.5 eV of the Fermi level it is lowest (0.12) at −0.05 eV."]}, "run_times": {"this_property": ["Our DFT code, r²SCAN single point with density of states (8 atoms, 315 k-points, 2,040-point k-mesh for the density of states): 47 s on 16 vCPUs (AMD EPYC)."]}}